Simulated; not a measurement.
{"formula": "C13H8N4S4", "space_group": "C2/c", "property": "effective masses", "method": {"name": "r²SCAN+rVV10 without spin–orbit coupling or phonons, as the bare bands' conductivity masses, averaged over each edge's carriers at 300 K", "program": "The DFT code and BoltzTraP2 26.3.1"}, "notes": ["A carrier's mass is the harmonic mean over directions.", "The distance to the next band is the least at one k-point, among the states within 0.1 eV of the edge.", "Coordinates of k are in the reciprocal axes of the conventional cell.", "The remaining notes are on the crystal's structure and ground state.", "In a crystal of molecules, the gap in r²SCAN+rVV10 was typically 35 to 45% narrower than by G₀W₀ in our tests."], "caution": "Some of these results are doubtful; see the notes after them.", "values": {"electron_mass_mₑ": 2.4, "electron_masses_by_direction_mₑ": {"at 9° from [10−1]": 1.4, "at 6° from [101]": 3.4, "along b": 4.6}, "electron_density_of_states_mass_mₑ": 2.5, "effective_density_of_conduction_states_at_300_K_per_cm3": 1e+20, "conduction_bottom_at": "Γ", "distance_to_the_next_conduction_band_eV": 0.0, "hole_mass_mₑ": 7.1, "hole_masses_by_direction_mₑ": {"along b": 6.0, "at 16° from the normal to the ab plane": 7.3, "at 16° from a": 8.3}, "hole_density_of_states_mass_mₑ": 7.3, "effective_density_of_valence_states_at_300_K_per_cm3": 4.9e+20, "valence_top_at": "near k = (0, 0.25, 0)", "distance_to_the_next_valence_band_eV": 0.0}, "structure": {"cell": {"a": 12.501, "b": 6.911, "c": 16.263, "beta": 95.56}, "sites": [["C", "4e", 0, 0.0947, 0.25], ["C", "8f", 0.0039, 0.039, 0.8256], ["C", "8f", 0.0989, 0.227, 0.2541], ["C", "8f", 0.1082, 0.4515, 0.5711], ["C", "8f", 0.2002, 0.0674, 0.3924], ["C", "8f", 0.2138, 0.4642, 0.5481], ["C", "8f", 0.2322, 0.4767, 0.9676], ["H", "8f", 0.0457, 0.174, 0.8153], ["H", "8f", 0.0771, 0.0754, 0.6596], ["H", "8f", 0.09, 0.3511, 0.2946], ["H", "8f", 0.1121, 0.2792, 0.1927], ["N", "8f", 0.0242, 0.4441, 0.5956], ["N", "8f", 0.248, 0.071, 0.0977], ["S", "8f", 0.0707, 0.0605, 0.4203], ["S", "8f", 0.2236, 0.1081, 0.2912]], "relaxed_in": "r²SCAN+rVV10", "starting_structure": "a measured one from the Crystallography Open Database"}, "ground_state": {"method": "r²SCAN+rVV10", "program": "dft", "energy_above_hull_meV_per_atom": 343, "magnetic_order": "none"}, "notes_on_the_results": {"notes": ["The remaining notes are on the crystal's structure and ground state.", "Its volume ends 6% smaller than in the measured structure from which it began. The calculation leaves out thermal and zero-point expansion."], "on_the_method": {"known_error": "We have no test on crystals of molecules or on bands as narrow as its holes', whose masses depend strongly on the functional, and whose real carriers often hop as small polarons."}}, "run_times": {"this_property": ["r²SCAN+rVV10 single point with band energies, 6 runs (58 atoms, 16 k-points): from 17 s (bands at 1 k-point) to 2.4 min (bands at 320 k-points) on 16 vCPUs (Intel Xeon), summing to 5.5 min.", "BoltzTraP2, band interpolation and Boltzmann transport (58 atoms, 8 bands, 182 irreducible k-points): 4 s on 4 vCPUs (AMD EPYC).", "Together these used 89 vCPU-minutes."]}}